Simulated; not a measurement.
{"formula": "SrEuGeSe4", "space_group": "Ama2", "property": "electric field gradients and quadrupole couplings", "method": {"name": "r²SCAN+rVV10", "program": "dft", "known_error": "In our tests on 74 crystals, none a known magnet or with a U, 83 quadrupole couplings lay typically 10% from the measured ones, but small ones can be far off, and in four salts with nearly degenerate d orbitals Fe's Mössbauer splittings were mostly 1.6 to 3 times too large."}, "notes": ["The gradients are for atoms at rest. Vzz is the tensor's principal value of largest size. A coupling is the size of eQVzz/h, for the isotope's tabulated quadrupole moment Q (Stone, IAEA, INDC(NDS)-0833, 2021). A site's number counts its element's sites in the structure's order.", "Spin–orbit coupling is left out, which can move the gradients at and beside Eu. In our tests it moved some heavy elements' by next to nothing, and Bi's in Bi₂Se₃ by over half.", "We haven't compared a gradient at Eu with measurement, so the known error doesn't cover it.", "The gradients are those of the magnetic state, whose order, uneven filling of the orbitals or slight distortion can give a site a gradient or an asymmetry that the structure's symmetry forbids. Where it makes a site's atoms differ, the largest is given. An NQR line leaves out the hyperfine field of that order, which would split it.", "The remaining notes are on the crystal's structure and ground state.", "r²SCAN can make the volume of a compound of divalent Eu 5% too small.", "r²SCAN puts europium's filled 4f states too high, so the real gap may be much wider than r²SCAN's.", "r²SCAN+rVV10 can choose the wrong magnetic order, or give one to a crystal that really has none."], "caution": "The crystal's structure or ground state is in some doubt; see the notes after the results.", "values": {"sites": {"Sr": {"Vzz_1e21_V_per_m2": -5.38, "asymmetry": 0.09, "isotope": "87Sr", "quadrupole_coupling_size_MHz": 39.7, "highest_NQR_line_MHz": 6.61}, "Eu": {"Vzz_1e21_V_per_m2": -14.0, "asymmetry": 0.16, "Vzz_axis": "towards a neighbouring Se", "isotope": "151Eu", "quadrupole_coupling_size_MHz": 305, "highest_NQR_line_MHz": 91.1}, "Ge": {"Vzz_1e21_V_per_m2": 1.39, "asymmetry": 0.56, "isotope": "73Ge", "quadrupole_coupling_size_MHz": 6.61, "highest_NQR_line_MHz": 1.07}, "Se1": {"Vzz_1e21_V_per_m2": 34.1, "asymmetry": 0.1}, "Se2": {"Vzz_1e21_V_per_m2": 30.4, "asymmetry": 0.24}, "Se3": {"Vzz_1e21_V_per_m2": 33.7, "asymmetry": 0.15}}}, "structure": {"cell": {"a": 10.241, "b": 10.491, "c": 7.345}, "sites": [["Sr", "4a", 0, 0, 0], ["Eu", "4b", 0.25, 0.1967, 0.4468], ["Ge", "4b", 0.25, 0.2758, 0.9661], ["Se", "4b", 0.25, 0.0772, 0.8086], ["Se", "4b", 0.25, 0.4359, 0.7387], ["Se", "8c", 0.0595, 0.2823, 0.1486]], "relaxed_in": "r²SCAN+rVV10", "starting_structure": "a calculated one, made by putting other elements into a structure from the Materials Project or the Crystallography Open Database and relaxing it with the learned potential PET-OMat"}, "ground_state": {"method": "r²SCAN+rVV10", "program": "dft", "energy_above_hull_meV_per_atom": 19, "magnetic_order": "antiferromagnetic", "kind_of_order_is_decided_in_this_method": false}, "notes_on_the_results": {"notes": ["The remaining notes are on the crystal's structure and ground state.", "The magnetic order is undecided, since the lowest states are too close to rank with confidence."]}, "run_times": {"this_property": ["r²SCAN+rVV10 single point with electric field gradients (28 atoms, 48 k-points, spin-polarised): 2.3 min on 16 vCPUs (Intel Xeon)."]}}